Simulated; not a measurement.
{"formula": "In3SnBr5", "space_group": "P2_12_12_1", "property": "effective masses", "method": {"name": "r²SCAN+rVV10 without spin–orbit coupling or phonons, as the bare bands' conductivity masses, averaged over each edge's carriers at 300 K", "program": "The DFT code and BoltzTraP2 26.3.1", "known_error": "In our tests against HSE06 with spin–orbit coupling, r²SCAN's mean masses were 8% off for the electrons of 12 semiconductors and 13% off for the holes of nine, which were mostly too light."}, "notes": ["A carrier's mass is the harmonic mean over directions.", "The distance to the next band is the least at one k-point, among the states within 0.1 eV of the edge.", "Spin–orbit coupling on its heavy atoms can change the masses markedly.", "Coordinates of k are in the reciprocal axes of the conventional cell.", "The remaining notes are on the crystal's structure and ground state.", "The gap of a halide in r²SCAN+rVV10 is typically 25 to 35% too narrow, by our tests."], "caution": "Some of these results are doubtful; see the notes after them.", "values": {"electron_mass_mₑ": 0.72, "electron_masses_by_direction_mₑ": {"along b": 0.67, "along c": 0.73, "along a": 0.79}, "electron_density_of_states_mass_mₑ": 1.7, "effective_density_of_conduction_states_at_300_K_per_cm3": 5.6e+19, "conduction_bottom_at": "near k = (0.35, 0.33, 0)", "distance_to_the_next_conduction_band_eV": 0.0, "hole_mass_mₑ": 1.3, "hole_masses_by_direction_mₑ": {"along c": 1.1, "along a": 1.2, "along b": 1.6}, "hole_density_of_states_mass_mₑ": 2.3, "effective_density_of_valence_states_at_300_K_per_cm3": 8.5e+19, "valence_top_at": "Γ", "distance_to_the_next_valence_band_eV": 0.01}, "structure": {"cell": {"a": 8.304, "b": 8.991, "c": 15.176}, "sites": [["In", "4a", 0.0531, 0.1057, 0.2121], ["In", "4a", 0.0888, 0.1827, 0.5238], ["In", "4a", 0.2145, 0.6994, 0.4456], ["Sn", "4a", 0.0638, 0.5478, 0.7], ["Br", "4a", 0.0825, 0.8346, 0.6299], ["Br", "4a", 0.101, 0.005, 0.9801], ["Br", "4a", 0.1073, 0.4703, 0.1027], ["Br", "4a", 0.2315, 0.1774, 0.7311], ["Br", "4a", 0.2474, 0.3362, 0.3427]], "relaxed_in": "r²SCAN+rVV10", "starting_structure": "a calculated one from the Materials Cloud three-dimensional crystals database, as copied in the data set Massive Atomic Diversity"}, "ground_state": {"method": "r²SCAN+rVV10", "program": "dft", "energy_above_hull_meV_per_atom": 15, "magnetic_order": "none"}, "notes_on_the_results": {"notes": ["With spin–orbit coupling the valence top is at a point near k = (0, 0, 0.17), so the holes' masses may differ from these."]}, "run_times": {"this_property": ["r²SCAN+rVV10 single point with band energies, 7 runs (36 atoms, 8 k-points): from 11 s (bands at 2 k-points) to 5.2 min (bands at 320 k-points) on 16 vCPUs (AMD EPYC), summing to 19 min.", "BoltzTraP2, band interpolation and Boltzmann transport (36 atoms, 14 bands, 586 irreducible k-points): 5 s on 4 vCPUs (AMD EPYC).", "Together these used 5.1 vCPU-hours."]}}